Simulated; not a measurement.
{"formula": "TaPt12Sn3", "space_group": "P4/mmm", "property": "electric field gradients and quadrupole couplings", "method": {"name": "r²SCAN", "program": "dft", "known_error": "These runs use's own PAW data, which differ from the ground state's."}, "notes": ["The gradients are for atoms at rest. Vzz is the tensor's principal value of largest size. A coupling is the size of eQVzz/h, for the isotope's tabulated quadrupole moment Q (Stone, IAEA, INDC(NDS)-0833, 2021). A site's number counts its element's sites in the structure's order.", "Spin–orbit coupling is left out, which can move the gradients at and beside Ta, Pt and Sn. In our tests it moved some heavy elements' by next to nothing, and Bi's in Bi₂Se₃ by over half."], "caution": "Some of these results are doubtful; see the notes after them.", "structure": {"cell": {"a": 4.008, "c": 16.116}, "sites": [["Ta", "1a", 0, 0, 0], ["Pt", "1c", 0.5, 0.5, 0], ["Pt", "1d", 0.5, 0.5, 0.5], ["Pt", "2h", 0.5, 0.5, 0.2453], ["Pt", "4i", 0, 0.5, 0.1177], ["Pt", "4i", 0, 0.5, 0.3739], ["Sn", "1b", 0, 0, 0.5], ["Sn", "2g", 0, 0, 0.2523]], "relaxed_in": "r²SCAN", "starting_structure": "a calculated one from the Alexandria database"}, "values": {"sites": {"Ta": {"Vzz_1e21_V_per_m2": -1.29, "asymmetry": 0.0, "isotope": "181Ta", "quadrupole_coupling_size_MHz": 98.6, "highest_NQR_line_MHz": 21.1}, "Pt1": {"Vzz_1e21_V_per_m2": -9.53, "asymmetry": 0.0, "Vzz_axis": "along c"}, "Pt2": {"Vzz_1e21_V_per_m2": -16.8, "asymmetry": 0.0, "Vzz_axis": "along c"}, "Pt3": {"Vzz_1e21_V_per_m2": -16.3, "asymmetry": 0.0, "Vzz_axis": "along c"}, "Pt4": {"Vzz_1e21_V_per_m2": -14.7, "asymmetry": 0.29, "Vzz_axis": "at right angles to c"}, "Pt5": {"Vzz_1e21_V_per_m2": -16.8, "asymmetry": 0.19, "Vzz_axis": "at right angles to c"}, "Sn1": {"Vzz_1e21_V_per_m2": null}, "Sn2": {"Vzz_1e21_V_per_m2": 2.1, "asymmetry": 0.0}}}, "ground_state": {"method": "r²SCAN", "program": "dft", "energy_above_hull_meV_per_atom": 9, "magnetic_order": "none"}, "notes_on_the_results": {"notes": ["In 10²¹ V/m², Vzz comes out as +0.21 (asymmetry 0.00) at Sn1. That isn't given as a value, since it changes much with the k-points.", "By Löwdin's projections in the DFT code, Pt2's d orbitals hold 9.09 electrons, and dxy + dx²−y² − (dxz + dyz)/2 − dz² is −0.01, with z along the axis of Vzz; Pt3's d orbitals hold 9.09 electrons, and dxy + dx²−y² − (dxz + dyz)/2 − dz² is −0.01, with z along the axis of Vzz; Pt5's d orbitals hold 9.09 electrons, and dxy + dx²−y² − (dxz + dyz)/2 − dz² is −0.02, with z along the axis of Vzz. These counts move charge from anions to cations, so they compare only between sites with like neighbours, and to about 0.03 electron. A positive imbalance makes Vzz more positive, but uneven p orbitals, which aren't counted, often outweigh it.", "The gradient at Pt1, Pt2, Pt3, Pt4 and Pt5 is what is left of large parts that cancel.", "At Ta and Sn2, a coarser mesh of k-points may change the gradient by up to a quarter, or by 0.04 × 10²¹ V/m² where it is small.", "We haven't compared a gradient at Pt1, Pt2, Pt3, Pt4 and Pt5 with measurement, so the known error doesn't cover it."]}, "run_times": {"this_property": ["r²SCAN single point with electric field gradients (16 atoms, 726 k-points): 2.0 min on 4 vCPUs (Intel Xeon).", "r²SCAN single point with electric field gradients on a coarser k-mesh as a check (16 atoms, 324 k-points): 95 s on 4 vCPUs (Intel Xeon).", "r²SCAN single point (16 atoms, 864 k-points): 32 s on 16 vCPUs (Intel Xeon).", "Together these used 23 vCPU-minutes."]}}